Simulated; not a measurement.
{"formula": "Ca2SnSe3", "space_group": "Immm", "property": "surface energy and band edges", "of": {"face": "(1 0 3)", "termination": "Ca2SnSe3, with Ca2SnSe3 at 2.98 Å beneath it as cut"}, "method": {"name": "r²SCAN+rVV10 on a slab, with HSE06 for the band edges that are marked so", "program": "dft", "known_error": "In our tests on ten faces, ionisation energies were on average 0.4 eV off in HSE06 and 0.8 in r²SCAN, and up to 1.1 and 1.7 too low (MgO), and seven faces' affinities 0.3 and 0.4 eV off on average, and up to 0.9 and 1.2; the surface energy is untested."}, "notes": ["The cut breaks 7.5 Ca–Se (2.96 to 2.97 Å) and 3.8 Sn–Se (3.02 Å) bonds per nm², for the two new faces together.", "The slab is bare and stoichiometric. A learned potential (PET-OMat) chose its cut and starting positions, from which r²SCAN+rVV10 relaxed it, with its middle held. A reconstruction may have been missed.", "The values leave out spin–orbit coupling.", "The remaining notes are on the crystal's structure and ground state.", "The gap in r²SCAN+rVV10 is typically 20 to 30% too narrow, by our tests."], "caution": "Some of these results are doubtful; see the notes after them.", "structure": {"cell": {"a": 4.2, "b": 5.942, "c": 12.692}, "sites": [["Ca", "4i", 0, 0, 0.3346], ["Sn", "2a", 0, 0, 0], ["Se", "2d", 0.5, 0, 0.5], ["Se", "4j", 0.5, 0, 0.1707]], "relaxed_in": "r²SCAN+rVV10", "starting_structure": "a calculated one from the Alexandria database", "slab": {"atoms": 42, "thickness_A": 20.9, "surface_cell": {"a": 5.94, "b": 9.42, "gamma": 108.4}}}, "values": {"surface_energy_J_per_m2": 0.47, "ionisation_energy_eV": 3.96, "electron_affinity_eV": 2.53, "ionisation_energy_hse06_eV": 4.08, "electron_affinity_hse06_eV": 2.4, "gap_at_face_eV": 1.44, "tensile_surface_stress_averaged_over_directions_N_per_m": 0.6, "outer_atoms_move_out_from_slab_middle_A": {"Se": 0.0, "Ca": -0.09, "Sn": -0.12}}, "ground_state": {"method": "r²SCAN+rVV10", "program": "dft", "energy_above_hull_meV_per_atom": 39, "magnetic_order": "none"}, "notes_on_the_results": {"notes": ["The final run, on a finer mesh than the relaxation's, leaves forces of up to 0.10 eV/Å, so the moves are rough."]}, "run_times": {"this_property": ["The learned potential PET-OMat, first guess at the structure, which DFT may not use (6 atoms): 8 s on 4 vCPUs (Intel Xeon).", "The learned potential PET-OMat, screening and relaxations of candidate slabs, 3 runs (at most 128 atoms): from 25 s (1 face) to 2.6 min (14 faces) on 16 vCPUs, summing to 3.5 min.", "r²SCAN+rVV10 relaxation in a fixed cell, 6 runs (cell with vacuum): from 17 s (24 atoms, 6 k-points, 5 steps) to 45 s (48 atoms, 6 k-points, 5 steps) on 16 vCPUs (AMD EPYC), summing to 2.7 min.", "r²SCAN+rVV10 single point, 7 runs (cell with vacuum): from 10 s (30 atoms, 9 k-points) to 52 s (36 atoms, 12 k-points) on 16 vCPUs, summing to 3.6 min.", "r²SCAN+rVV10 single point, 5 runs: from 9 s (6 atoms, 144 k-points) to 39 s (24 atoms, 12 k-points, cell with vacuum) on 4 vCPUs, summing to 1.8 min.", "r²SCAN+rVV10 single point with band energies, 3 runs (cell with vacuum): from 45 s (36 atoms, 12 k-points, bands at 22 k-points) to 2.4 min (48 atoms, 9 k-points, bands at 20 k-points) on 16 vCPUs, summing to 4.0 min.", "r²SCAN+rVV10 single point with band energies, 2 runs (6 atoms, bands at 1 k-point): 9 s (48 k-points) and 11 s (135 k-points) on 4 vCPUs (Intel Xeon).", "HSE06 single point with band energies (6 atoms, 135 k-points, bands at 6 k-points): 27 s on 16 vCPUs (AMD EPYC).", "HSE06 single point, 3 runs (cell with vacuum): from 63 s (24 atoms, 6 k-points) to 78 s (30 atoms, 9 k-points) on 16 vCPUs, summing to 3.5 min.", "Together these used 4.9 vCPU-hours.", "These runs were for 3 cuts of its faces together."]}}